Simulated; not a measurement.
{"formula": "Sr2CoPoO6", "space_group": "P2_1/c", "property": "magnetic ground state among collinear orders", "method": {"name": "r²SCAN+U (U = 2.3 eV on Co)", "program": "dft", "known_error": "On oxides and halides with a U in our tests, it told rightly whether a magnet has a net moment or is an antiferromagnet in 158 of 184, missed measured ordered moments by 0.3 μB on average, and gave an order to 10 of 11 that really have none."}, "notes": ["The moments are spins alone, and a site's is that within a sphere whose radius is about 0.4 of its atom's shortest bond.", "The values with spin–orbit coupling rest on a further run, with no atom moved and the spins started along c. All the others leave it out.", "Rough estimates, from structures that learned potentials relaxed, put some other structures of this formula higher, and DFT didn't calculate them.", "Nearly all the compounds of Po from which the hull is built are copies of like elements' compounds, so a missing competing phase is likelier than usual.", "In our tests on oxides, the gap in r²SCAN with a U missed measured ones by 0.5 eV on average, and was about as often too wide as too narrow."], "caution": "Some of these results are doubtful; see the notes after them.", "values": {"magnetic_order": "antiferromagnetic", "kind_of_order_is_decided_in_this_method": true, "net_moment_μB_per_formula_unit": 0.0, "site_moments_μB": {"Co": [2.56, -2.56]}, "with_spin_orbit": {"sizes_of_spin_moments_μB": {"Co": 2.56}}, "without_it_on_the_same_k_points": {"sizes_of_spin_moments_μB": {"Co": 2.56}}, "list_of_orders": [{"order": "the ground state's order (spins opposed in 3/5 of the Co–Co pairs at 5.74 Å and all at 5.77 Å)", "energy_meV_per_magnetic_atom": -25}, {"order": "spins opposed in 4/5 of the Co–Co pairs at 5.74 Å and none at 5.77 Å", "energy_meV_per_magnetic_atom": -23}, {"order": "spins opposed in 2/5 of the Co–Co pairs at 5.74 Å and all at 5.77 Å", "energy_meV_per_magnetic_atom": -15.4}, {"order": "spins opposed in 3/5 of the Co–Co pairs at 5.74 Å and none at 5.77 Å", "energy_meV_per_magnetic_atom": -12.3}, {"order": "parallel spins", "energy_meV_per_magnetic_atom": 0}]}, "structure": {"cell": {"a": 5.744, "b": 5.758, "c": 9.926, "beta": 125.26}, "sites": [["Sr", "4e", 0.243, 0.0307, 0.7495], ["Co", "2a", 0, 0, 0], ["Po", "2d", 0.5, 0, 0.5], ["O", "4e", 0.1812, 0.2133, 0.4637], ["O", "4e", 0.2503, 0.7176, 0.4625], ["O", "4e", 0.3223, 0.016, 0.2517]], "relaxed_in": "r²SCAN+U (U = 2.3 eV on Co)", "starting_structure": "a guess, made by putting other elements into another crystal's structure, with its cell estimated from like compounds, by learned potentials and a fit to DFT's volumes"}, "ground_state": {"method": "r²SCAN+U", "program": "dft", "energy_above_hull_meV_per_atom": 20}, "notes_on_the_results": {"notes": ["By their coarse meshes of k-points, the list's energies can be several meV off.", "Spins are opposed in 2/3 of the Co–Co pairs at 5.74 Å and in none at 8.11 Å. The spins form alternating (1 1 −1) layers, 4.1 Å apart.", "This is the lowest state found from nine collinear starts. The list's distances and energies, per Co, are from rougher runs with fewer k-points, on the structure relaxed from parallel spins. With the two compared states relaxed and with the full k-points, this state lies 25 meV per Co below parallel spins. The list leaves out further states, from −9.6 up.", "The electrons with a U may settle in several states, and this is the lowest that a search found in this cell.", "The ground state's band edges weren't searched for again with spin–orbit coupling, so its gap with that may be too wide."]}}